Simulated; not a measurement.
{"formula": "MoI3", "space_group": "P6_3/mcm", "property": "magnetocrystalline anisotropy and orbital moments", "method": {"name": "r²SCAN with spin–orbit coupling, in the projected form, by second variation, without the spins' canting", "program": "dft", "known_error": "On insulators with first-row d³ or high-spin d⁵ ions in our tests, it missed the measured anisotropy by up to 0.35 meV per magnetic atom. On eight of those in the DFT code, second variation missed by up to 0.13 meV, which was half of that crystal's measured value, and gave the wrong sign for one with a tiny anisotropy. r²SCAN has no unique form for spins that can tilt. On 60 random magnets with small cells, in the DFT code but with older PAW data and coarser k-meshes, the spin–orbit part in its multicollinear form, which we trust less, differed from the projected form's by a median of 21%, and had the other sign for 6."}, "notes": ["These values belong to the calculated collinear order, which may well not be the real one, and another order would have others.", "Spin–orbit coupling is added to the collinear state by second variation. In r²SCAN the spin moments within atomic spheres are Mo ±2.23 μB. This calculation leaves out the U, so its moments and gap differ from the ground state's. Without spin–orbit coupling, and on a rough k-mesh, the gap is about 1.8 eV.", "With 4d and 5d ions we have set three insulators against measurements, whose sizes are uncertain by a factor of two or three. For SrRu₂O₆ and NaOsO₃ r²SCAN gave the measured easy axis, but a smaller size, by up to about five times, or fifteen with canting left out. For (NH₄)₂ReF₆, with rubidium standing in for its ammonium, it gave about twice the size that a powder's susceptibility suggests, and the other sign.", "The anisotropy is for 0 K, and includes the dipolar energy. We haven't tested the orbital moments against measurements.", "The remaining notes are on the crystal's structure and ground state.", "r²SCAN+U+rVV10 can choose the wrong magnetic order, or give one to a crystal that really has none."], "caution": "Some of these results are doubtful; see the notes after them.", "structure": {"cell": {"a": 7.135, "c": 6.811}, "sites": [["Mo", "2b", 0, 0, 0], ["I", "6g", 0.3168, 0, 0.25]], "relaxed_in": "r²SCAN+U+rVV10 (U = 2.7 eV on Mo)", "starting_structure": "a calculated one from the Open Quantum Materials Database"}, "values": {"anisotropy_constant_MJ_per_m3": -0.17, "anisotropy_energy_meV_per_magnetic_atom": -0.16, "easy_plane_at_right_angles_to": "c", "direction_is_clear_of_the_known_error": false, "orbital_moments_μB": {"spins along c": {"Mo": 0.056}, "spins along [1 −1 0]": {"Mo": 0.042}}}, "ground_state": {"method": "r²SCAN+U+rVV10", "program": "dft", "energy_above_hull_meV_per_atom": 26, "magnetic_order": "antiferromagnetic"}, "notes_on_the_results": {"notes": ["In the calculated order, spins are opposed in all of the Mo–Mo pairs at 3.41 Å. The real crystal's pattern can be another.", "The spins come out lying in the plane at right angles to c. Along c they cost 0.158 meV per magnetic atom more, so K = −0.169 MJ/m³, to within about 0.001 from the k-points and their smearing. In our tests on insulators semilocal functionals have missed by as much as this K, so which direction is easiest is in some doubt.", "In meV per magnetic atom, the energy along [1 −1 0] less that along c is made of −0.133 from spin–orbit coupling in second variation and −0.025 from the dipolar fields between the atoms (without a sample's shape). Half the change in each element's spin–orbit energy is Mo −0.131, I +0.020. That splits what two elements cause together equally between them, and would add up to the first part if second order were exact.", "Orbital moments are means over a site's atoms, projected on orthogonalised (Löwdin) atomic orbitals, in second variation, and positive where parallel to the atom's spin.", "The dipolar part is summed over the spin density of the run without spin–orbit coupling. It leaves out each atom's field on itself, taking an atom to be all the points that lie nearest to it. With touching spheres as the atoms, it would be −0.026 meV per magnetic atom, in place of −0.025.", "In its projected form, r²SCAN sees the spin density only along the direction that is being tested, so a tilt of the spins away from that direction has no exchange field. Symmetry lets the spins cant when they lie along some of these directions. The projected form leaves out the energy of that canting, which can exceed the whole anisotropy, and reverse its sign. Second variation in the multicollinear form, which includes canting but can also give an ion a false anisotropy, above all one of spin ½, would make the whole energy along [1 −1 0] less that along c −0.251 meV per magnetic atom, in place of −0.158.", "The finest k-mesh has 144 points, with a smearing of 0.05 eV. The directions are compared by their free energies at that smearing. The PAW data and the cutoff, of 495 eV, are the defaults of the DFT code.", "The remaining notes are on the crystal's structure and ground state.", "The crystal's relaxation began in space group Pmmn with 16 atoms in the primitive cell, and ended within 0.03 Å of the higher symmetry of space group P6_3/mcm.", "The crystal lies 26 meV per atom above another structure of this formula, one built by analogy with a form of CrI₃, in space group P3_112.", "A U works against bonds between atoms of Mo or W, and favours moments in their place. In this crystal, atoms of Mo or W have moments, and their polyhedra share edges or faces. Not all such neighbours really bond. But if these do, their moments, their couplings and the gap may be false, and a form with shorter bonds may be more stable.", "The gap in r²SCAN+U+rVV10 may be too narrow, but a U on Mo or W can also open a gap in a crystal that is really a metal."]}, "run_times": {"this_property": ["r²SCAN single point (16 atoms, 18 k-points, spin-polarised): 19 s on 8 vCPUs (Intel Xeon).", "NumPy and SciPy, dipolar sum over the spin density: 12 s on 8 vCPUs (Intel Xeon).", "r²SCAN single point with force-theorem magnetic anisotropy, continued from the converged state, 3 runs (16 atoms, 18 k-points, spin-polarised): from 72 s to 3.5 min (144-point k-mesh for the non-self-consistent bands) on 8 vCPUs (Intel Xeon), summing to 7.6 min.", "Together these used 65 vCPU-minutes."]}}